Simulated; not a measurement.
{"formula": "Y2Sc3S4", "space_group": "P-3m1", "property": "orbital make-up of the electronic states", "method": {"name": "r²SCAN, with Löwdin's projections of the states", "program": "our DFT code", "known_error": "In our tests on 61 crystals, our DFT code and VASP agreed within 0.05 eV on a centre and 1 point on a share nine times in ten, but another choice of orbitals often changes a share by 10 to 60% of itself, and typically moves a centre by 0.1 eV, or by 0.3 for an early metal's d and 0.7 for a metal's p."}, "notes": ["Our DFT code projects the states on free atoms' orbitals, made orthogonal by Löwdin's method, and our own script averages over energy, so counts and shares are approximate.", "A shell's centre is the mean energy of the middle 80% of its filled states, over all its element's atoms, and its marks are the means around their 10% and 90% points. Its count includes its share of the bonds, so a formally empty shell has one too.", "Energies are from the Fermi level, and states are counted down to −17 eV. A shell may have gaps between its marks, so its centre is a mean and needn't be a level. Weight in a distant band can pull a mark far out, and the centre too.", "Densities of states are of both spins, and are converged to about 5%, except beside narrow peaks and in dips. Those at the Fermi level are averaged over about 0.1 eV, so beside a steep edge they take in its tail.", "The rest of the states lies in shells that aren't named, such as most elements' outer s, or in no orbital, as between the atoms. Most metals' empty p shells aren't projected on, so their neighbours' counts and shares take in part of that weight.", "The d shells of Y and Sc are wide enough to take in part of the neighbours' states, so their weight in the filled states and at the Fermi level can be too high."], "structure": {"cell": {"a": 3.736, "c": 15.184}, "sites": [["Y", "2d", "1/3", "2/3", 0.2099], ["Sc", "1a", 0, 0, 0], ["Sc", "2d", "1/3", "2/3", 0.5853], ["S", "2c", 0, 0, 0.3193], ["S", "2d", "1/3", "2/3", 0.9023]], "relaxed_in": "r²SCAN", "starting_structure": "a calculated one from the Alexandria database"}, "values": {"filled_shells": {"Y 4d": {"electrons_per_atom": 2.3, "centre_eV": null, "lower_mark_eV": null, "upper_mark_eV": -0.4}, "Sc 3d": {"electrons_per_atom": 1.9, "centre_eV": -2.28, "lower_mark_eV": -7.8, "upper_mark_eV": -0.1}, "S 3p": {"electrons_per_atom": 4.7, "centre_eV": -5.48, "lower_mark_eV": -6.7, "upper_mark_eV": -4.5}}, "states_at_the_fermi_level_per_eV_per_atom": 0.65, "mean_states_per_eV_per_atom_in_ranges_from_the_fermi_level": {"−1.5 to 0 eV": 0.44, "−0.3 to 0 eV": 0.67, "0 to 0.3 eV": 0.57, "0 to 1.5 eV": 0.71}, "shares_at_the_fermi_level_percent": {"Sc 3d": 67, "Y 4d": 17, "S 3p": 5, "the rest": 11}, "states_at_the_fermi_level_per_eV_per_atom_of_its_element": {"Y 4d": 0.49, "Sc 3d": 1.32, "S 3p": 0.08}}, "ground_state": {"method": "r²SCAN", "program": "our DFT code", "energy_above_hull_meV_per_atom": 33, "magnetic_order": "none"}, "notes_on_the_results": {"notes": ["Part of Y 4d lies far down, among the s bands, which pull its lower mark down to −12.0 eV, and can pull its centre too, which comes out at −4.26 eV, so neither is given as a value.", "Within 1.5 eV of the Fermi level the density of states, per eV and atom and averaged over about 0.1 eV, is highest (1.07) at the upper end of that range. Within 1.5 eV of the Fermi level it is lowest (0.19) at −1.35 eV."]}, "run_times": {"this_property": ["Our DFT code, r²SCAN single point with density of states (9 atoms, 363 k-points, 2,000-point k-mesh for the density of states): 12 s on 16 vCPUs (AMD EPYC)."]}}